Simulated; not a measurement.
{"formula": "In3GaBi4", "space_group": "P-43m", "property": "electric field gradients and quadrupole couplings", "method": {"name": "r²SCAN+rVV10", "program": "dft", "known_error": "In our tests on 74 crystals, 83 quadrupole couplings of various elements lay typically 10% from the measured ones, and within 25% four times in five, though small ones can be far off."}, "notes": ["The gradients are for atoms at rest. Vzz is the tensor's principal value of largest size. A coupling is the size of eQVzz/h, for the isotope's tabulated quadrupole moment Q (Stone, IAEA, INDC(NDS)-0833, 2021, and for Bi arXiv:2503.19488). The gradients are calculated with harder PAW data than usual, which can change the gradients at elements other than Bi by about a tenth.", "Spin–orbit coupling is left out, which can move the gradients at and beside In and Bi. In our tests it moved some heavy elements' by next to nothing, and Bi's in Bi₂Se₃ by over half."], "caution": "Some of these results are doubtful; see the notes after them.", "structure": {"cell": {"a": 6.372}, "sites": [["In", "3c", 0, 0.5, 0.5], ["Ga", "1b", 0.5, 0.5, 0.5], ["Bi", "4e", 0.2095, 0.2095, 0.2095]], "relaxed_in": "r²SCAN+rVV10", "starting_structure": "a calculated one from the Alexandria database"}, "values": {"sites": {"In": {"Vzz_1e21_V_per_m2": 5.89, "asymmetry": 0.0, "isotope": "115In", "quadrupole_coupling_size_MHz": 110, "highest_NQR_line_MHz": 18.3}, "Ga": {"Vzz_1e21_V_per_m2": 0.0}, "Bi": {"Vzz_1e21_V_per_m2": 35.7, "asymmetry": 0.0, "Vzz_axis": "along ⟨111⟩ (towards a neighbouring Ga)", "isotope": "209Bi", "quadrupole_coupling_size_MHz": 364, "highest_NQR_line_MHz": 60.7}}}, "ground_state": {"method": "r²SCAN+rVV10", "program": "dft", "energy_above_hull_meV_per_atom": 85, "magnetic_order": "none"}, "notes_on_the_results": {"notes": ["Among the atoms of Bi, Vzz lies along 4 different directions.", "By Löwdin's projections, Bi's p orbital along the axis of Vzz holds 1.00 electrons, and the two across it 1.10 each on average. These counts move charge from anions to cations, so they compare only between sites with like neighbours, and to about 0.03 electron. In our tests an imbalance of under 0.2 electron followed the gradient poorly.", "At In, a coarser mesh of k-points may change the gradient by up to a quarter, or by 0.04 × 10²¹ V/m² where it is small.", "The remaining notes are on the crystal's structure and ground state.", "Spin–orbit coupling takes the ground state's density of states at the Fermi level from 0.55 to 0.31 per eV per atom. So large a change may come from a sharp peak, and is then unreliable."]}, "run_times": {"this_property": ["r²SCAN+rVV10 single point with electric field gradients (8 atoms, 1,458 k-points, 800 eV cutoff): 39 s on 16 vCPUs (AMD EPYC).", "r²SCAN+rVV10 single point with electric field gradients (8 atoms, 686 k-points, 800 eV cutoff): 75 s on 4 vCPUs (AMD EPYC).", "r²SCAN+rVV10 single point (8 atoms, 500 k-points): 27 s on 4 vCPUs (AMD EPYC).", "Together these used 17 vCPU-minutes."]}}